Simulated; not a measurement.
{"formula": "LiAu3ZrTe4", "space_group": "P-43m", "property": "electric field gradients and quadrupole couplings", "method": {"name": "r²SCAN+rVV10", "program": "dft", "known_error": "These runs use's own PAW data, which differ from the ground state's."}, "notes": ["The gradients are for atoms at rest. Vzz is the tensor's principal value of largest size. A coupling is the size of eQVzz/h, for the isotope's tabulated quadrupole moment Q (Stone, IAEA, INDC(NDS)-0833, 2021).", "Spin–orbit coupling is left out, which can move the gradients at and beside Au and Te. In our tests it moved some heavy elements' by next to nothing, and Bi's in Bi₂Se₃ by over half.", "The remaining notes are on the crystal's structure and ground state.", "Without spin–orbit coupling, a narrow gap in r²SCAN+rVV10 of a compound of Sb, Te, Hg or Tl can be too wide as well as too narrow."], "values": {"sites": {"Li": {"Vzz_1e21_V_per_m2": 0.0}, "Au": {"Vzz_1e21_V_per_m2": -9.56, "asymmetry": 0.0, "Vzz_axis": "along ⟨100⟩", "isotope": "197Au", "quadrupole_coupling_size_MHz": 126, "highest_NQR_line_MHz": 63.2}, "Zr": {"Vzz_1e21_V_per_m2": 0.0}, "Te": {"Vzz_1e21_V_per_m2": -22.0, "asymmetry": 0.0}}}, "structure": {"cell": {"a": 6.351}, "sites": [["Li", "1a", 0, 0, 0], ["Au", "3c", 0, 0.5, 0.5], ["Zr", "1b", 0.5, 0.5, 0.5], ["Te", "4e", 0.2474, 0.2474, 0.2474]], "relaxed_in": "r²SCAN+rVV10", "starting_structure": "a calculated one from the Open Quantum Materials Database"}, "ground_state": {"method": "r²SCAN+rVV10", "program": "dft", "energy_above_hull_meV_per_atom": 55, "magnetic_order": "none"}, "notes_on_the_results": {"notes": ["Among the atoms of Au, Vzz lies along 3 different directions.", "By Löwdin's projections in the DFT code, Au's d orbitals hold 9.76 electrons, and dxy + dx²−y² − (dxz + dyz)/2 − dz² is +0.03, with z along the axis of Vzz. These counts move charge from anions to cations, so they compare only between sites with like neighbours, and to about 0.03 electron. A positive imbalance makes Vzz more positive, but uneven p orbitals, which aren't counted, often outweigh it.", "The gradient at Au is less sure than the known error says. Those of linear gold(I) were 11 to 38% too small, and those of square-planar gold(III) up to 1.9 mm/s off, most of all where the measured one is near zero."]}, "run_times": {"this_property": ["r²SCAN+rVV10 single point with electric field gradients (9 atoms, 256 k-points): 25 s on 4 vCPUs (Intel Xeon).", "r²SCAN+rVV10 single point (9 atoms, 256 k-points): 39 s on 4 vCPUs (Intel Xeon).", "Together these used 4.3 vCPU-minutes."]}}